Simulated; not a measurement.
{"formula": "Ag2B2SeS3", "space_group": "C2", "property": "point defect", "of": {"defect": "Se vacancy"}, "method": {"name": "r²SCAN supercell at one k-point, searched from several starting structures in PBEsol, corrected for its size, and set against HSE06's band edges", "program": "VASP 6.6.1, with our DFT code for the band edges and the permittivity, and pydefect 0.10.1 for the correction", "known_error": "Seven anion vacancies' levels were 0.6 eV from measured ones on average; formation energies were 0.5 eV off for Schottky and Frenkel pairs, nearly all in halides, and a like calculation of neutral oxygen vacancies was 0.8 eV off."}, "notes": ["Charges from +2 to −4 were calculated, in a supercell of 48 atoms whose images lie 9.8 Å apart. There, at one mean-value k-point, away from Γ, VASP relaxed 20 defect structures with PBEsol, and then, with r²SCAN, the best at each charge that the defect held. A relaxation stops, often at its first step in the second functional, once it is predicted to gain under 4 meV more in the first or 8 meV in the second, and that gain is counted. One that runs out of steps may have up to 50 meV left. The size correction (after Kumagai and Oba) uses a static permittivity of 9.3 to 10.5 by axis.", "The remaining notes are on the crystal's structure and ground state.", "r²SCAN puts Cu's and Ag's filled d levels too high, so such a compound's gap is typically 0.6 to 1.1 eV too narrow, and can close."], "caution": "Some of these results are doubtful; see the notes after them.", "structure": {"cell": {"a": 10.075, "b": 5.472, "c": 5.699, "beta": 121.21}, "sites": [["Ag", "4c", 0.1391, 0, 0.8991], ["B", "4c", 0.1289, 0.463, 0.3893], ["Se", "2a", 0, 0.6348, 0], ["S", "2b", 0, 0.296, 0.5], ["S", "4c", 0.2593, 0.2235, 0.3529]], "relaxed_in": "r²SCAN", "starting_structure": "a guess, made by putting other elements into a known structure and scaling its cell"}, "values": {"stable_charges": null, "transition_levels": null, "formation_energy_with_fermi_level_at_valence_band_top_eV": null, "formation_energy_with_fermi_level_in_mid_gap_eV": null}, "ground_state": {"method": "r²SCAN", "program": "our DFT code", "energy_above_hull_meV_per_atom": 83, "magnetic_order": "none"}, "notes_on_the_results": {"notes": ["The band edges are HSE06's, by our DFT code, 2.7 eV apart. Aligned by the mean electrostatic potential, HSE06's valence-band top lies 0.46 eV below r²SCAN's, and its conduction-band bottom 0.12 eV above r²SCAN's, whose gap is 2.17 eV with the supercell's settings. Unless it is said below, a deep level stays put while those edges move, so its depth changes by that edge's shift.", "The defect's levels aren't settled, since at a charge of −3 the whole cell rearranged. Started from the same rearrangement, the perfect supercell gains nothing that matters in PBEsol, so the rearrangement is the defect's own, and reaches too far for this cell.", "The study goes on without counting those runs of the defect, so none of the numbers below is settled. As the Fermi level rises through the gap, the defect's charge goes from +2 to 0, then −1, then −4. (+2/0) lies 1.02 eV above the valence-band top and 1.73 eV below the conduction-band bottom. It takes more than one electron at once (negative U), and there the charge +1 lies 0.16 eV higher. (0/−1) lies 1.58 eV above the valence-band top and 1.17 eV below the conduction-band bottom. (−1/−4) lies 2.19 eV above the valence-band top and 0.55 eV below the conduction-band bottom. It takes more than one electron at once (negative U), and there the charge −2 lies 0.53 eV higher and −3 lies 0.73 eV higher.", "At a charge of +2, its 2 nearest B (at first 2.12 Å away) move about 0.7 Å outwards. At a charge of 0, one Ag atom nearby moves 2.5 Å, into the empty site, and then has 2 B at 2.25 to 2.33 Å and 2 Ag at 2.82 to 3.24 Å. At a charge of −1, with one unpaired electron and 65% of the atoms' spin on two B and one Ag, one Ag atom nearby moves 2.6 Å, into the empty site, and then has 2 B at 2.26 Å and 2 Ag at 2.80 to 3.05 Å. At a charge of −4, one Ag atom nearby moves 2.7 Å, into the empty site, and then has 1 B at 2.09 Å, 1 S at 2.39 Å and 2 Ag at 2.70 to 2.89 Å, while one other Ag atom moves 1.6 Å towards the site.", "Formation energy, not settled: 1.78 eV with the Fermi level in mid-gap (−0.25 eV at the valence-band top and −1.04 eV at the conduction-band bottom), under the conditions of growth that favour the defect most, with a chemical potential, counted from the element at 0 K, of −0.40 eV for Se, in equilibrium with elemental Ag and solid Ag₂Se from the Materials Project. Under the conditions that favour it least, it costs 0.35 eV more. Where the energy is below zero, the defect would form until it had moved the Fermi level. These energies put the crystal 83 meV per atom above its competing phases of other formulas, so it is taken as level with them, which narrows the chemical potentials' range or fixes them.", "At a charge of +2 the defect can capture an electron from the conduction-band bottom, which frees 1.57 eV. Its luminescence isn't settled, since its levels aren't, so these numbers are only for information. The atoms then move, by 10.0 amu^½ Å in mass-weighted distance, and give 0.54 eV to phonons, so the emission peaks at 1.03 eV. Of that relaxation, 0.03 eV is the correction for the cell's size, mostly for the ions' polarisation beyond it. The motion and its forces are only those within the cell. By the forces that set off that motion, the phonons' mean energy is 26 meV, and so the Huang–Rhys factor is 21. That makes the band 0.28 eV wide at half its height in the cold, and 0.41 eV at 300 K. The two states' parabolas cross 0.49 eV up, which is the classical barrier to capture without light. Any error in HSE06's gap passes into these energies. This capture is at the level (+2/+1), 1.18 eV above the valence-band top and 1.57 eV below the conduction-band bottom. That isn't among the levels above, since the state at a charge of +1 misses being stable by 0.16 eV where it comes nearest. In that state, with one unpaired electron and 54% of the atoms' spin on one B and one Ag, its 2 nearest B (at first 2.12 Å away) move by 0.6 to 0.9 Å outwards.", "At a charge of −3 and −4 at least one starting structure didn't settle, or rearranged the whole cell, and is left out. At a charge of −4 the defect has more electrons than its kind usually holds. The extra electrons may be trapped on the host's atoms beside it, and no run shows whether they would be lower if trapped far away.", "These further numbers aren't settled. Another state at a charge of −3 isn't counted, since the whole cell rearranged. If it is counted, then by r²SCAN's own states, at +2, +1, 0, −1, −2, −3 and −4, (−1/−3) lies 0.90 eV below the conduction-band bottom.", "At a charge of 0, −1 and −4 it has in effect become Ag on Se's site beside a vacancy of Ag. No barrier to that change was calculated, so a plain vacancy may persist, with other levels. Only the nearest neighbours are listed, so longer bonds may be left out."]}, "run_times": {"this_property": ["Our DFT code, r²SCAN single point (8 atoms, 72 k-points): 8 s on 4 vCPUs (Intel Xeon).", "Our DFT code, HSE06 single point with band energies (8 atoms, 75 k-points, bands at 6 k-points): 50 s on 16 vCPUs (Intel Xeon).", "Our DFT code, r²SCAN single point with band energies (8 atoms, 135 k-points, bands at 4 k-points): 12 s on 4 vCPUs (Intel Xeon).", "Our DFT code, r²SCAN DFPT Γ-point phonons, permittivity and Born charges with their ground state (8 atoms, 120 k-points, further k-points of its own for the field's response): 37 s on 16 vCPUs (AMD EPYC).", "pydefect, finite-size charge corrections, 27 runs: 1 to 3 s each on 4 vCPUs, summing to 57 s.", "Its runs, timed or not, include those on the perfect crystal, and any on an element, but not those behind its hull of competing phases."]}}